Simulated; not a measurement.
{"material": "amorphous Ta₂O₅", "defect": "Te in place of Ta", "method": "These results are calculated by density functional theory, in the hybrid HSE06 unless a key names another functional. The film is modelled by 6 periodic cells, with no surface, which were chosen from 8 for a low energy and a wide gap. First the learned potential PET-MAD-S 1.6 quenched them from the melt at about 70 K/ps, with springs to keep hot anions from pairing. r²SCAN then aged each by keeping whichever of over 100 local disturbances lowered it, and r²SCAN+rVV10 relaxed it to zero stress. Plain r²SCAN then relaxed its atoms once more. Each site is a random Ta atom of a cell. The film only relaxes about the defect, and isn't melted or annealed with it, so an impurity that was there during growth may be bonded otherwise. Our plane-wave PAW DFT code relaxed each charge at fixed volume and spin, first in r²SCAN (500 eV) from distorted starts and from the neighbouring charges' structures, and then in HSE06 (450 eV) from the best of those, at Γ. Spin–orbit coupling and zero-point motion are left out. Charged cells have Kumagai and Oba's correction, and vertical levels that of Gake et al., both in our own code, with the film's dielectric constants from perturbation theory in r²SCAN, at Γ in one to three of its cells.", "known_error": "In our tests, mostly on vacancies, H and main-group guests in oxides and nitrides, a site's thermodynamic level in HSE06 moved by 0.05 eV in VASP at the same structures (root mean square), by 0.2 in a cell four times as large, and by 0.2 with 60% more starts, which moved a mean of six sites by 0.1. Most hardly moved, and a few by 1 eV or more. Those starts moved HSE06's vertical levels by 0.4 eV, and formation energies in both HSE06 and r²SCAN by 0.2, apart from two sites in Si₃N₄. Where we compared them, HSE06's gaps of such cells lay from about 1.5 eV under measured ones (SiO₂ and AlN) to about 1 over (Nb₂O₅), so whether a level near an edge is in a real film's gap isn't settled.", "check_against_measurements": "In HSE06, eleven vertical levels in amorphous oxides were 0.9 eV from measured absorption, photoemission and detrapping energies (root mean square), which misses our bar of 0.6, though an absorption also has the attraction that these leave out. The error in a change was 1.2 eV, against 2.1 for predicting none. HSE06's thermodynamic levels in two silicate glasses failed against redox potentials in melts: under 80% of pairs were in order, and changes were worse than predicting none. A melt compensates each charge and these cells don't, and the errors follow the defect's charge, by about 1 eV for each unit.", "definitions": "A level is the Fermi level at which two relaxed charges are equal in energy, whatever barrier lies between them. A vertical level keeps the atoms of its first charge, and has no attraction between electron and hole. Each method's edges are its own highest filled and lowest empty levels of the same cell with nothing added. They can be tail states, and they and the film's own traps can lie on the miscoordinated atoms that a fast quench leaves. U is the level at which a charge gains an electron less that at which it loses one. It is given only at sites where every carrier is on or beside the defect, and the spin on the Te changes in both steps with no bond between anions made or broken, so its mean needn't be the difference of the mean levels. A carrier counts as spread if under about half of it lies in a sphere of 15 atoms' volume. So small a cell can't hold a shallow, hydrogen-like state. A state with no unpaired electron is spin-restricted. Each method has its own state of each charge, which is the lowest that it found, except that one with a spread carrier has to be 0.7 eV lower to count, and one with a carrier trapped elsewhere 0.5 eV. Charges that weren't tried can be lower, as the film itself can trap further carriers. A bond is any contact within 0.45 Å of the covalent radii's sum that no third atom bridges at over 80°. Formation energies have the Fermi level at the method's own valence edge, and exchange atoms with trigonal Te and bcc Ta. They leave out what the glass itself gained, where undoing the defect shows a gain. If the Te held all the change, its formal valence would be the charge plus 5. An atom's spin or share is that in its Voronoi cell.", "charges_tried": ["+1", "0", "−1"], "site": "6 of 6", "place_angstrom": [2.13, 10.98, 0.42], "bonds_of_the_Ta_that_was_there_in_r2scan": "O at 1.86, O at 1.87, O at 1.88, O at 1.97, O at 2.12, O at 2.13 Å", "the_host_cells_atoms_by_number_of_bonds_in_r2scan": {"O": {"2": 54, "3": 21}, "Ta": {"4": 1, "5": 9, "6": 18, "7": 2}}, "structure_before_relaxing_made_from_the_r2scan_host": {"lattice_angstrom": [[11.771, -0.259, -0.158], [-0.258, 11.714, 0.072], [-0.147, 0.063, 10.835]], "positions_angstrom": {"O1": [6.88, 5.65, 2.78], "O2": [3.8, 0.93, 8.19], "O3": [10.75, 1.14, 3.87], "O4": [6.19, 8.53, 7.12], "O5": [8.62, 11.17, 3.33], "O6": [0.07, 5.25, 7.31], "O7": [11.25, 5.93, 4.68], "O8": [5.7, 2.17, 9.89], "O9": [7.59, 6.25, 7.73], "O10": [4.79, 5.9, 7.98], "O11": [0.36, 3.97, 9.86], "O12": [8.88, 4.71, 0.42], "O13": [8.34, 9.63, 6.53], "O14": [4.68, 4.22, 3.54], "O15": [10.03, 8.7, 3.91], "O16": [6.92, 3.32, 1.42], "O17": [3.72, 3.0, 0.75], "O18": [0.02, 7.33, 10.18], "O19": [7.99, 8.76, 2.0], "O20": [2.47, 4.02, 6.28], "O21": [2.38, 10.32, 9.46], "O22": [5.54, 10.63, 3.24], "O23": [1.29, 1.76, 7.26], "O24": [2.24, 11.01, 6.67], "O25": [1.93, 5.25, 3.95], "O26": [4.18, 1.75, 5.39], "O27": [5.2, 10.63, 8.81], "O28": [0.22, 9.36, 5.98], "O29": [8.71, 3.28, 3.51], "O30": [5.91, 9.42, 0.52], "O31": [2.63, 3.12, 8.89], "O32": [11.24, 0.87, 9.79], "O33": [4.19, 6.58, 5.5], "O34": [7.0, 7.18, 4.82], "O35": [10.67, 11.43, 1.7], "O36": [6.95, 1.12, 4.34], "O37": [3.32, 9.97, 1.47], "O38": [2.08, 2.46, 3.25], "O39": [4.24, 0.28, 0.14], "O40": [1.94, 1.11, 10.06], "O41": [7.75, 3.27, 7.35], "O42": [1.88, 0.48, 1.67], "O43": [-0.07, 3.37, 5.35], "O44": [5.27, 11.01, 6.23], "O45": [9.28, 1.61, 5.73], "O46": [8.77, 1.92, 9.84], "O47": [9.37, 9.86, 0.3], "O48": [9.12, 7.62, 10.1], "O49": [10.74, 8.2, 1.55], "O50": [4.25, 6.86, 3.08], "O51": [7.81, 0.35, 7.66], "O52": [9.7, 5.87, 2.59], "O53": [6.9, 6.97, 10.6], "O54": [10.74, 9.3, 8.57], "O55": [1.86, 6.74, 6.01], "O56": [1.03, 7.52, 3.08], "O57": [8.87, 1.57, 1.63], "O58": [0.51, 10.06, 0.28], "O59": [6.21, 4.84, 5.71], "O60": [0.43, 10.75, 3.52], "O61": [9.99, 5.4, 8.98], "O62": [2.64, 8.86, 4.65], "O63": [4.86, 3.24, 7.58], "O64": [4.79, 1.31, 2.74], "O65": [1.16, 0.84, 4.98], "O66": [9.68, 7.58, 6.49], "O67": [11.65, 2.16, 1.5], "O68": [6.76, 0.35, 0.83], "O69": [10.55, 11.29, 6.5], "O70": [6.91, 4.48, 9.39], "O71": [3.49, 8.67, 7.61], "O72": [2.02, 6.32, 8.67], "O73": [3.15, 11.3, 4.21], "O74": [10.78, 2.15, 7.67], "O75": [7.52, 9.66, 9.23], "Ta76": [7.51, 8.73, 10.9], "Ta77": [8.28, 4.61, 2.24], "Ta78": [7.33, 2.0, 0.21], "Ta79": [5.55, 5.86, 4.2], "Ta80": [9.51, 9.79, 2.37], "Ta81": [8.82, 1.89, 7.7], "Ta82": [6.67, 10.31, 7.66], "Ta83": [0.74, 2.27, 9.05], "Ta84": [7.74, 7.66, 6.42], "Ta85": [3.79, 2.84, 2.63], "Ta86": [1.61, 10.39, 4.97], "Ta87": [8.26, 5.8, 9.72], "Ta88": [5.14, 0.19, 4.53], "Ta89": [2.67, 7.04, 4.08], "Ta90": [10.46, 1.18, 0.57], "Ta91": [0.7, 1.01, 3.05], "Ta92": [11.39, 1.3, 5.82], "Ta93": [3.27, 2.45, 6.86], "Ta94": [0.82, 4.99, 5.5], "Ta95": [3.26, 6.86, 7.36], "Ta96": [0.15, 5.69, 9.08], "Ta97": [8.71, 1.35, 3.82], "Ta98": [3.45, 10.6, 8.03], "Ta99": [10.39, 9.36, 6.75], "Ta100": [3.81, 2.0, 9.96], "Ta101": [5.1, 10.8, 1.44], "Ta102": [10.8, 8.6, 10.43], "Ta103": [10.94, 7.14, 3.25], "Ta104": [6.14, 4.61, 7.6], "Te105": [2.13, 10.98, 0.42]}}, "gap_in_hse06_ev": 4.88, "gap_in_r2scan_ev": 3.79, "levels": [{"charges": "+1/0", "above_valence_edge_in_hse06_ev": 3.63, "below_conduction_edge_in_hse06_ev": 1.25, "above_valence_edge_in_r2scan_ev": 2.78}, {"charges": "0/−1", "above_valence_edge_in_hse06_ev": 1.89, "below_conduction_edge_in_hse06_ev": 2.99, "above_valence_edge_in_r2scan_ev": 1.16}, {"charges": "+1/−1", "above_valence_edge_in_hse06_ev": 2.76, "below_conduction_edge_in_hse06_ev": 2.12, "above_valence_edge_in_r2scan_ev": 1.97}], "vertical_levels": [{"from_charge": "0", "to_charge": "+1", "above_valence_edge_in_hse06_ev": 1.51, "below_conduction_edge_in_hse06_ev": 3.36}, {"from_charge": "0", "to_charge": "−1", "above_valence_edge_in_hse06_ev": 3.68, "below_conduction_edge_in_hse06_ev": 1.2}, {"from_charge": "−1", "to_charge": "0", "above_valence_edge_in_hse06_ev": 0.49, "below_conduction_edge_in_hse06_ev": 4.39}], "u_by_charge_in_hse06_ev": {"0": -1.74}, "gained_by_the_glass_itself_in_hse06_ev": 0.01, "states_in_hse06": [{"charge": "+1", "unpaired_electrons": 0, "lowest_of_the_charges_tried_at_fermi_levels": "below 2.76 eV", "formation_energy_in_r2scan_ev": 5.8, "correction_included_in_hse06_ev": 0.05, "bonds_of_the_added_Te": "O at 1.83, O at 1.83, O at 1.88, O at 1.88, O at 1.97, O at 1.98 Å", "unpaired_electrons_tried_in_either_method": [0], "starts": {"HSE06": 1, "r²SCAN": 8}, "largest_force_ev_per_angstrom": 0.044, "relaxed_positions_of_atoms_that_moved_over_0.15_angstrom": {"O12": [8.84, 5.04, 0.37], "O16": [7.12, 3.35, 1.28], "O18": [0.19, 7.29, 10.29], "O19": [8.05, 8.66, 1.85], "O29": [8.81, 3.2, 3.32], "O32": [11.11, 0.76, 9.69], "O35": [10.77, 11.15, 1.95], "O42": [2.04, 0.42, 1.72], "O46": [8.62, 1.79, 9.7], "O47": [9.2, 10.36, 0.44], "O48": [9.21, 7.84, 10.19], "O51": [7.73, 0.41, 7.45], "O53": [6.9, 7.23, 10.24], "O57": [8.85, 1.35, 1.5], "O58": [0.53, 10.21, 0.27], "O60": [0.63, 10.65, 3.54], "O61": [10.04, 5.65, 8.94], "O64": [4.72, 1.42, 2.84], "O67": [11.54, 1.66, 1.36], "O68": [6.59, 0.36, 0.84], "O75": [7.62, 9.9, 9.17], "Ta76": [7.53, 8.92, 10.78], "Ta83": [0.58, 2.23, 9.05], "Ta87": [8.26, 5.98, 9.62], "Ta90": [10.31, 0.58, 0.51], "Ta91": [0.68, 0.85, 3.04], "Ta102": [10.99, 8.52, 10.46]}}, {"charge": "0", "unpaired_electrons": 1, "carriers": "on or beside the defect", "formation_energy_in_r2scan_ev": 8.58, "bonds_of_the_added_Te": "O at 1.92, O at 1.95, O at 1.97, O at 2.01, O at 2.13, O at 2.17 Å", "atoms_with_most_spin": [{"atom": "Te105", "spin": 0.26}, {"atom": "O58", "spin": 0.21, "from_the_added_atom_angstrom": 2.2, "bonds": "Ta at 1.96, Te at 2.17, Ta at 2.27 Å"}, {"atom": "O42", "spin": 0.15, "from_the_added_atom_angstrom": 1.9, "bonds": "Te at 1.92, Ta at 1.98, Ta at 2.59 Å"}, {"atom": "O37", "spin": 0.14, "from_the_added_atom_angstrom": 1.9, "bonds": "Ta at 1.94, Te at 1.95 Å"}], "unpaired_electrons_tried_in_either_method": [1], "starts": {"HSE06": 1, "r²SCAN": 10}, "largest_force_ev_per_angstrom": 0.028, "relaxed_positions_of_atoms_that_moved_over_0.15_angstrom": {"O1": [7.0, 5.45, 2.88], "O2": [3.68, 0.91, 8.33], "O5": [8.5, 11.12, 3.44], "O8": [5.56, 2.26, 10.04], "O9": [7.59, 6.25, 7.57], "O12": [8.79, 5.06, 0.35], "O15": [9.98, 8.56, 3.93], "O16": [7.21, 3.23, 1.3], "O17": [3.54, 3.04, 0.81], "O18": [0.14, 7.45, 10.24], "O19": [7.94, 8.61, 1.87], "O21": [2.24, 10.18, 9.73], "O24": [2.28, 10.91, 6.84], "O27": [5.18, 10.66, 8.64], "O29": [9.03, 3.09, 3.15], "O32": [10.99, 0.95, 9.64], "O35": [10.76, 11.0, 2.23], "O36": [7.02, 1.34, 4.24], "O38": [1.94, 2.45, 3.45], "O39": [4.1, 0.21, 0.12], "O40": [1.77, 1.16, 10.17], "O41": [7.68, 3.34, 7.1], "O42": [2.33, 0.71, 1.88], "O44": [5.67, 11.12, 6.06], "O46": [8.45, 2.19, 9.49], "O47": [9.25, 10.15, 0.46], "O48": [9.13, 7.83, 10.16], "O52": [9.9, 5.77, 2.53], "O53": [6.84, 7.2, 10.2], "O57": [9.02, 1.15, 1.09], "O58": [0.0, 10.6, 0.12], "O60": [1.0, 10.64, 3.38], "O61": [10.02, 5.67, 8.94], "O62": [2.72, 8.77, 4.79], "O65": [1.12, 0.62, 5.1], "O67": [11.73, 1.44, 1.37], "O68": [6.64, 0.27, 0.71], "O70": [6.97, 4.57, 9.29], "O71": [3.48, 8.67, 7.76], "O73": [3.34, 11.25, 4.46], "O75": [7.55, 9.92, 9.24], "Ta76": [7.44, 8.87, 10.79], "Ta77": [8.43, 4.58, 2.15], "Ta78": [7.38, 1.89, 0.1], "Ta80": [9.34, 9.69, 2.52], "Ta82": [6.71, 10.39, 7.55], "Ta85": [3.6, 2.82, 2.68], "Ta86": [1.77, 10.33, 5.06], "Ta87": [8.23, 5.97, 9.57], "Ta88": [5.26, 0.33, 4.5], "Ta90": [10.58, 0.26, 0.5], "Ta91": [0.79, 0.81, 3.12], "Ta98": [3.34, 10.56, 8.3], "Ta100": [3.7, 2.05, 10.05], "Te105": [2.06, 11.08, 0.59]}}, {"charge": "−1", "unpaired_electrons": 0, "carriers": "on or beside the defect", "lowest_of_the_charges_tried_at_fermi_levels": "above 2.76 eV", "formation_energy_in_r2scan_ev": 9.74, "correction_included_in_hse06_ev": 0.03, "bonds_of_the_added_Te": "O at 1.92, O at 1.97, O at 2.00, O at 2.06, O at 2.33 Å", "unpaired_electrons_tried_in_either_method": [0, 2], "starts": {"HSE06": 1, "r²SCAN": 30}, "largest_force_ev_per_angstrom": 0.035, "relaxed_positions_of_atoms_that_moved_over_0.15_angstrom": {"O1": [6.98, 5.46, 2.89], "O2": [3.66, 0.88, 8.33], "O5": [8.49, 11.17, 3.51], "O8": [5.58, 2.22, 10.06], "O12": [8.79, 5.06, 0.36], "O14": [4.58, 4.09, 3.43], "O16": [7.21, 3.27, 1.36], "O18": [0.23, 7.42, 10.25], "O19": [7.99, 8.47, 1.97], "O21": [2.32, 10.12, 9.86], "O22": [5.73, 10.73, 3.4], "O24": [2.15, 10.8, 6.96], "O27": [5.15, 10.63, 8.65], "O28": [0.2, 9.4, 5.79], "O29": [9.08, 3.17, 3.19], "O30": [5.83, 9.49, 0.7], "O32": [10.96, 1.11, 9.73], "O35": [10.78, 10.94, 2.23], "O36": [7.06, 1.46, 4.26], "O37": [3.42, 10.06, 1.8], "O38": [1.94, 2.53, 3.51], "O39": [4.09, 0.21, 0.18], "O40": [1.76, 1.23, 10.21], "O41": [7.67, 3.29, 7.12], "O42": [2.48, 0.84, 1.99], "O44": [5.82, 11.29, 6.18], "O46": [8.47, 2.28, 9.53], "O47": [8.92, 10.32, 0.67], "O48": [9.08, 7.89, 10.15], "O51": [8.03, 0.34, 7.71], "O52": [9.88, 5.84, 2.51], "O53": [6.81, 7.19, 10.33], "O54": [10.85, 8.95, 8.36], "O57": [9.07, 1.24, 1.13], "O58": [-0.46, 10.6, -0.13], "O60": [1.12, 10.74, 3.37], "O61": [10.0, 5.72, 8.98], "O62": [2.75, 8.78, 4.76], "O65": [1.17, 0.64, 5.14], "O66": [9.59, 7.56, 6.3], "O67": [11.78, 1.37, 1.39], "O71": [3.48, 8.63, 7.78], "O73": [3.45, 11.24, 4.68], "O75": [7.52, 9.86, 9.33], "Ta76": [7.35, 8.88, 10.96], "Ta77": [8.43, 4.63, 2.17], "Ta79": [5.5, 5.71, 4.15], "Ta80": [9.28, 9.76, 2.56], "Ta85": [3.61, 2.64, 2.66], "Ta86": [1.81, 10.35, 5.09], "Ta87": [8.2, 6.01, 9.61], "Ta88": [5.36, 0.39, 4.63], "Ta90": [10.57, 0.21, 0.51], "Ta91": [0.85, 0.89, 3.14], "Ta98": [3.29, 10.52, 8.37], "Ta101": [5.13, 10.94, 1.67], "Te105": [2.13, 11.05, 0.8]}}]}